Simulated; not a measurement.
{"formula": "La3GaO6", "space_group": "Cmc2_1", "property": "quasiparticle band gap", "method": {"name": "G₀W₀ from r²SCAN with the DFT code's correction for the incomplete basis and the self-energy's off-diagonal terms, without phonons or spin–orbit coupling, but for the values that name the coupling", "program": "The DFT code, with the basis correction and the off-diagonal terms from", "known_error": "In our tests on 3 compounds of La or Th, G₀W₀ from r²SCAN with the basis correction and the off-diagonal terms missed 3 measured band gaps by 0.4 eV on average (by 7% in the median) and by 0.6 at worst, and was always too wide. Spin–orbit coupling was included in those tests."}, "notes": ["For the gap with spin–orbit coupling, each band edge is moved as the coupling moves it in r²SCAN.", "Excitons absorb light below this gap: by some tens of meV in a covalent semiconductor, by up to several tenths of an eV in an oxide, and by 1 to 4 eV where molecular ions or separate groups, such as NO₂⁻ or VO₄³⁻, hold them.", "Coordinates of k are in the reciprocal axes of the conventional cell."], "caution": "Some of these results are doubtful; see the notes after them.", "structure": {"cell": {"a": 9.404, "b": 11.829, "c": 5.684}, "sites": [["La", "4a", 0, 0.1053, 0], ["La", "8b", 0.1937, 0.3929, 0.0375], ["Ga", "4a", 0, 0.3085, 0.5752], ["O", "4a", 0, 0.286, 0.2537], ["O", "4a", 0, 0.4547, 0.6992], ["O", "8b", 0.1516, 0.2402, 0.7365], ["O", "8b", 0.159, 0.0114, 0.2719]], "relaxed_in": "r²SCAN", "starting_structure": "a calculated one from the Materials Project"}, "values": {"band_gap_eV": 5.89, "gap_type": "indirect", "valence_top_at": "zone-boundary point k = (0, 1, 0)", "conduction_bottom_at": "Γ", "least_direct_gap_eV": 6.05, "least_direct_gap_at": "Γ", "numerical_error_eV": 0.26, "quasiparticle_weight_at_valence_top": 0.77, "quasiparticle_weight_at_conduction_bottom": 0.83, "gap_between_the_same_states_in_r²SCAN_eV": 4.46, "gap_between_the_same_states_with_bare_exchange_eV": null, "band_gap_with_spin_orbit_eV": 5.89, "least_direct_gap_with_spin_orbit_eV": 6.03}, "ground_state": {"method": "r²SCAN", "program": "dft", "energy_above_hull_meV_per_atom": 0, "band_gap_eV": 4.45, "magnetic_order": "none"}, "notes_on_the_results": {"notes": ["In r²SCAN the valence-band top is at the zone-boundary point k = (0.5, 0.5, 0), where G₀W₀'s band is too near its own top to tell which is higher.", "On 27 k-points, with the screening and the empty bands cut off at 100 eV, G₀W₀'s gap is an unconverged 5.69 eV between the two states that form the edges with the basis correction, but before the bands mix. Extrapolating the mesh, from 12 and 27 points, changes that by −0.01 eV. The DFT code's own correction for the incomplete basis, taken from two further runs on that finer mesh, one without it and one with it and with the program's own choice of bands and screening cutoff, changes it by +0.38 eV. The self-energy's off-diagonal terms, which let the bands mix, are from one more run on that mesh, with more bands, and change the gap by −0.16 eV. An edge lies between the mesh's points, where the correction is interpolated. The numerical error is about ±0.26 eV, mostly from the basis. The basis's share of that error isn't measured for this crystal, but is taken as 40% of the correction, and at least 0.25 eV. That of the mixing is taken as 1% of the gap.", "An edge lies at a k-point that only the coarser mesh has, so the gap with bare exchange isn't given.", "r²SCAN can mix the empty f levels of La with the d levels, which the off-diagonal terms can undo.", "The weights Z, the gaps between the same states and any remark on the bands' order are for the states before they mix.", "The compact f levels of La converge very slowly with the basis in GW, so where they form a band edge, the gap rests on the DFT code's correction for that basis, and may be off by a few tenths of an eV.", "Spin–orbit coupling changes r²SCAN's gap by under 0.02 eV.", "The quasiparticle equation is linearised, but for the off-diagonal terms' effect, which is the difference between its roots with and without them. The weights Z are from the runs without the basis correction.", "The DFT code gives the quasiparticle levels and their correction for the basis, and our own scripts extrapolate them in k-points and interpolate them onto a denser mesh of k-points."]}, "run_times": {"this_property": ["G₀W₀@r²SCAN quasiparticle energies with their ground state (20 atoms, 12 k-points, 800 bands, 100 eV screening cutoff): 2.5 min on 4 vCPUs (AMD EPYC).", "G₀W₀@r²SCAN quasiparticle energies with their ground state (20 atoms, 3×3×3 k-mesh, 800 bands, 100 eV screening cutoff): 1.7 min on 16 vCPUs (AMD EPYC).", "r²SCAN single point with band energies, 2 runs (20 atoms, 32 k-points): 16 s (bands at 1 k-point) and 22 s (bands at 9 k-points) on 4 vCPUs (AMD EPYC).", "G₀W₀@r²SCAN quasiparticle energies without the basis correction, with their ground state (20 atoms, 3×3×3 k-mesh, 800 bands, 100 eV screening cutoff): 4.8 min on 4 vCPUs (Intel Xeon).", "G₀W₀@r²SCAN quasiparticle energies with the basis correction, with their ground state (20 atoms, 3×3×3 k-mesh, 571 bands, 100 eV screening cutoff): 5.3 min on 4 vCPUs (Intel Xeon).", "G₀W₀@r²SCAN quasiparticle energies with the basis correction and off-diagonal terms, with their ground state (20 atoms, 3×3×3 k-mesh, 712 bands, 100 eV screening cutoff): 20 min on 4 vCPUs (Intel Xeon).", "r²SCAN+SOC single point with band energies (20 atoms, 32 k-points, with a search for the band edges over many further k-points): 27 s on 16 vCPUs (AMD EPYC).", "Together these used 2.7 vCPU-hours."]}}